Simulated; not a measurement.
{"formula": "Ca4Ag3Sn", "space_group": "R-3m", "property": "surface energy and work function", "of": {"face": "(1 0 -1 1)", "termination": "half a plane of Ag, with Ca at 0.55 Å, Ag at 1.13 Å, Ca at 1.67 Å and Sn at 2.23 Å beneath it as cut"}, "method": {"name": "r²SCAN on a slab", "program": "dft"}, "notes": ["The cut leaves half of one plane on each side, and a face that ends in a whole plane can have very different values.", "The cut breaks 21.7 Ca–Ag (3.20 to 3.21 Å), 10.8 Ca–Ca (3.69 to 3.78 Å), 6.5 Ag–Ag (3.69 Å) and 4.3 Ca–Sn (3.23 Å) bonds per nm², for the two new faces together.", "The slab is bare and stoichiometric. A learned potential (PET-OMat) chose its cut and starting positions, from which r²SCAN relaxed it.", "The values leave out spin–orbit coupling."], "caution": "Some of these results are doubtful; see the notes after them.", "values": {"surface_energy_J_per_m2": null, "work_function_eV": null}, "structure": {"cell": {"a": 5.236, "c": 26.068}, "sites": [["Ca", "6c", 0, 0, 0.1232], ["Ca", "6c", 0, 0, 0.374], ["Ag", "3a", 0, 0, 0], ["Ag", "6c", 0, 0, 0.2521], ["Sn", "3b", 0, 0, 0.5]], "relaxed_in": "r²SCAN", "starting_structure": "a calculated one from the Alexandria database", "slab": {"atoms": 48, "thickness_A": 13.4, "surface_cell": {"a": 9.2, "b": 10.47, "gamma": 73.5}}}, "ground_state": {"method": "r²SCAN", "program": "dft", "energy_above_hull_meV_per_atom": 35, "magnetic_order": "none"}, "notes_on_the_results": {"notes": ["More than 3.5 Å below the face, neighbouring atoms move 0.5 Å against each other as the slab relaxes, so it may no longer be a piece of this crystal. So its figures are unreliable, and none is given as a value."], "on_the_method": {"known_error": "None applies, since it gives no value."}}, "run_times": {"this_property": ["The learned potential PET-OMat, first guess at the structure, which DFT may not use (8 atoms): 7 s on 4 vCPUs (AMD EPYC).", "The learned potential PET-OMat, screening and relaxations of candidate slabs, 3 runs (at most 112 atoms): from 30 s (1 face) to 3.5 min (15 faces) on 16 vCPUs (AMD EPYC), summing to 4.8 min.", "r²SCAN relaxation in a fixed cell, 6 runs (cell with vacuum): from 25 s (16 atoms, 49 k-points, 4 steps) to 3.5 min (48 atoms, 16 k-points, 8 steps) on 16 vCPUs (Intel Xeon), summing to 7.5 min.", "r²SCAN single point, 10 runs: from 18 s (16 atoms, 121 k-points, cell with vacuum) to 3.6 min (48 atoms, 36 k-points, cell with vacuum) on 16 vCPUs (Intel Xeon), summing to 12 min.", "r²SCAN single point (8 atoms, 900 k-points): 1.8 min on 4 vCPUs (Intel Xeon).", "Together these used 6.7 vCPU-hours.", "These runs were for 6 cuts of its faces together."]}}